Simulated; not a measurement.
{"formula": "LaCu3Fe4O12", "space_group": "Im-3", "property": "electronic permittivity and Born charges", "method": {"name": "HSE06 perturbation theory, with the ions held, on the structure from r²SCAN+U (U = 2.5 eV on Fe), in its magnetic order", "program": "dft", "known_error": "In our tests of HSE06 on 15 magnetic insulators, beside four in which it gave no value or didn't finish, the electronic permittivity was typically 6% from the measured one, and no crystal's mean error was much over 10%, except in two compounds of Eu, whose values were 20 and 51% too high."}, "notes": ["The indices and the reflectance, at normal incidence, hold well below the gap and above the vibrations, and the polarisability is by Clausius and Mossotti's relation.", "Tensors have x along a and y in the plane of a and b, and a Born tensor is that of the atom at its site's listed position, with a row for each direction of the field.", "The structure's stability wasn't tested in HSE06.", "The remaining notes are on the crystal's structure and ground state.", "The measured crystal that matches it was made under high pressure, and may be only metastable at normal pressure.", "In our tests on oxides, the gap in r²SCAN with a U missed measured ones by 0.5 eV on average, and was about as often too wide as too narrow.", "r²SCAN+U can choose the wrong magnetic order, or give one to a crystal that really has none."], "caution": "Some of these results are doubtful; see the notes after them.", "structure": {"cell": {"a": 7.425}, "sites": [["La", "2a", 0, 0, 0], ["Cu", "6b", 0, 0.5, 0.5], ["Fe", "8c", 0.25, 0.25, 0.25], ["O", "24g", 0, 0.1673, 0.313]], "relaxed_in": "r²SCAN+U (U = 2.5 eV on Fe)", "starting_structure": "a measured one from the Crystallography Open Database"}, "values": {"electronic_permittivity": 7.54, "refractive_index": 2.75, "principal_refractive_indices": [2.745, 2.745, 2.745], "birefringence": 0.0, "reflectance_below_the_gap": 0.217, "electronic_polarisability_Å3_per_formula_unit": 33.5, "electronic_permittivity_tensor": [[7.54, 0, 0], [0, 7.54, 0], [0, 0, 7.54]], "born_charges_e": [{"site": "La", "mean": 4.41}, {"site": "Cu", "mean": 2.3, "tensor": [[3.59, 0, 0], [0, 1.39, 0], [0, 0, 1.9]]}, {"site": "Fe", "mean": 4.49, "tensor": [[4.49, -0.88, 0.34], [0.34, 4.49, -0.88], [-0.88, 0.34, 4.49]]}, {"site": "O", "mean": -2.44, "tensor": [[-3.06, 0, 0], [0, -1.79, 0.74], [0, 0.85, -2.47]]}]}, "ground_state": {"method": "r²SCAN+U", "program": "dft", "energy_above_hull_meV_per_atom": 0, "magnetic_order": "antiferromagnetic"}, "notes_on_the_results": {"notes": ["Where the gap without exact exchange is narrow or closed, as it is here, HSE06's electronic permittivity can be far off."]}, "run_times": {"this_property": ["HSE06 single point (40 atoms, 3×3×3 k-mesh, spin-polarised): 71 s on 16 vCPUs (AMD EPYC).", "HSE06 DFPT permittivity and Born charges with their ground state (40 atoms, 3×3×3 k-mesh, spin-polarised): 28 min on 32 vCPUs (AMD EPYC).", "Together these used 15 vCPU-hours."]}}